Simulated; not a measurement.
{"formula": "Rb2ZnCrS4", "space_group": "Fddd", "property": "Bader charges", "method": {"name": "r²SCAN+rVV10, with Bader's analysis of the density", "program": "our DFT code", "known_error": "In our tests on over 100 crystals, our DFT code's and VASP's mean charges of an element differed by 0.01 e in the median, and by about 0.3 e at most, in perchlorates, where our DFT code's match a calculation with all the electrons."}, "notes": ["A Bader charge is not an oxidation state: in a salt it's usually smaller, and in an alloy it also counts how the atoms share the space.", "Our own script averages the atoms' charges, and gives any maximum of the density on a bond between two like atoms of a non-metal or metalloid to those atoms.", "The remaining notes are on the crystal's structure and ground state.", "Without a U, the gap in r²SCAN+rVV10 of a compound with moments on an open d shell can be several times too narrow.", "r²SCAN+rVV10 can choose the wrong magnetic order, or give one to a crystal that really has none."], "structure": {"origin_choice": 2, "cell": {"a": 5.639, "b": 13.105, "c": 23.309}, "sites": [["Rb", "16g", 0.125, 0.125, 0.3025], ["Zn", "8a", 0.125, 0.125, 0.125], ["Cr", "8b", 0.125, 0.125, 0.625], ["S", "32h", 0.1077, 0.2792, 0.8223]], "relaxed_in": "r²SCAN+rVV10", "starting_structure": "a calculated one from the Alexandria database"}, "values": {"mean_charges_e": {"Rb": 0.84, "Zn": 0.87, "Cr": 1.36, "S": -0.98}, "mean_basin_volumes_Å3": {"Rb": 28.9, "Zn": 12.9, "Cr": 10.3, "S": 33.6}}, "ground_state": {"method": "r²SCAN+rVV10", "program": "our DFT code", "energy_above_hull_meV_per_atom": 67, "magnetic_order": "antiferromagnetic"}, "run_times": {"this_property": ["Our DFT code, r²SCAN+rVV10 single point with Bader charges (32 atoms, 60 k-points, spin-polarised): 2.1 min on 16 vCPUs (Intel Xeon)."]}}